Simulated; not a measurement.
{"formula": "Hf4In2CP", "space_group": "P-3m1", "property": "optical response and colour of a metal", "method": {"name": "r²SCAN", "program": "dft", "known_error": "In our tests on 21 metals, its reflectance near 633 nm missed the measured one by 4 percentage points in the median, but by 19 to 28 in copper, TiN and AuAl₂, and in an earlier test by 38 in VN."}, "notes": ["The spectrum is that of independent particles, without local fields or spin–orbit coupling. The free electrons' damping isn't calculated, but taken as 0.1 eV. The transitions between bands are smeared by 0.1 eV, and their lifetimes, which would smooth peaks and dips, are left out.", "A reflectance is a flat surface's at normal incidence, and the colour is that of its mirror reflection in daylight. They and ε are means over polarisations. The film is free-standing and has that mean ε, and the sunlight is AM1.5G. The sphere is far smaller than the wavelength, and a value for a range is a mean over photon energy.", "The lowest plasmon is taken as the first energy at which ε₁ rises through zero with an ε₂ under 2, or under 5 if that zero is sharp. The strongest peak of energy loss can lie far higher. Over 8 eV ε₁ often grazes zero, so the plasmon can be many eV wide, and another zero could have counted. Its energy hasn't been tested against measurement."], "values": {"unscreened_plasma_energy_of_free_electrons_eV": 3.34, "least_unscreened_plasma_energy_over_polarisations_eV": 2.39, "polarisation_of_plasmon_and_onset": "across c", "lowest_plasmon_eV": 15.94, "interband_onset_eV": null, "reflectance_percent": {"450 nm": 48, "550 nm": 50, "633 nm": 52, "650 nm": 52}, "permittivity_at_633_nm": {"ε1": 2.0, "ε2": 20}, "interband_ε2": {"0.5 eV": 26, "0.75 eV": 29, "1 eV": 26, "1.25 eV": 26, "1.5 eV": 28, "2 eV": 19, "3 eV": 14, "5 eV": 9.0}, "colour_CIELAB": {"L*": 76, "a*": 1, "b*": 2, "C*": 2}, "sunlight_absorbed_by_an_opaque_piece_percent": 47, "daylight_through_a_10_nm_film_percent": 25, "width_of_hyperbolic_range_eV": 0.0, "absorption_of_a_small_sphere_in_water_um2_per_um3": {"400 to 700 nm": 14, "700 to 1350 nm": 4.6}, "mean_interband_ε2_from_800_to_2500_nm": 27}, "structure": {"cell": {"a": 3.406, "c": 15.145}, "sites": [["Hf", "2d", "1/3", "2/3", 0.0795], ["Hf", "2d", "1/3", "2/3", 0.3997], ["In", "2d", "1/3", "2/3", 0.7601], ["C", "1a", 0, 0, 0], ["P", "1b", 0, 0, 0.5]], "relaxed_in": "r²SCAN", "starting_structure": "a calculated one from the Open Quantum Materials Database"}, "ground_state": {"method": "r²SCAN", "program": "dft", "energy_above_hull_meV_per_atom": 50, "magnetic_order": "none"}, "notes_on_the_results": {"notes": ["The free electrons' plasma energy is 3.34 eV (3.7 across c and 2.4 along c). The plasmon is given for light polarised across c, where the crystal conducts best. That polarisation's ε₁ first rises through zero at 0.64 eV, but with an ε₂ of 32 that is too damped to count as a plasmon. The lowest zero that is sharp, or has little loss, is the plasmon at 15.94 eV.", "For light polarised across c, the ε₂ of the transitions between bands is already over 1 at 0.3 eV, the lowest energy that is looked at, so no onset is given. A clear window, in which it stays under 1 just above the plasmon, is looked for only where the plasmon lies under 5 eV.", "At 633 nm, by axis, ε is −0.15 + 22i across c and 6.4 + 15i along c. Depending on the polarisation, it reflects 55% across c and 44% along c, a contrast of 11 points.", "The absorption of a small sphere of it in water has no strong, clear peak between 0.5 and 5 eV, but rises to 54 μm² per μm³ by 5 eV. The sphere's plasmon needs ε₁ near −3.5 and a small ε₂.", "From 3.14 eV to 5.83 eV, ε₁ is negative for one polarisation and positive for another, and that is the widest of several such stretches. But to count as hyperbolic it has to be larger in size than ε₂ in both, and no such range is 0.05 eV wide. Within that stretch it comes nearest at 4.72 eV, where ε is −1.4 + 8.8i across c and 2.1 + 12i along c."]}, "run_times": {"this_property": ["r²SCAN single point with independent-particle optics (8 atoms, 441 k-points, 136 bands, k·p interpolation between the k-points): 58 s on 4 vCPUs (AMD EPYC)."]}}